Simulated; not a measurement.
{"formula": "CaNi4Al8", "space_group": "I4/mmm", "property": "relaxed structure and formation energy", "method": {"name": "r²SCAN", "program": "dft", "known_error": "On alloys and other crystals with few anions or none in our tests, it missed measured formation enthalpies by 0.05 eV per atom and volumes by 1.5% on average. Its competing phases and elements may have used any of our builds. Put on one zero, their energies agreed within 0.13 meV per atom in nine of ten, but about one magnetic run in fifty ended in another state."}, "notes": ["A learned potential took the relaxation's first steps, and DFT finished it. No distortion of lower symmetry was looked for, except any that an order of spins or orbitals brings, so the crystal may be unstable against one.", "The hull is built from a list of measured and predicted phases of these elements, in the same method. Most of those were relaxed by a learned potential and then loosely by DFT, which in a few left the potential's cell as it was.", "In our tests the cohesive energies of 22 transition metals missed by 0.4 eV per atom on average, and a compound carries its elements' errors in proportion.", "The states at the Fermi level are averaged over about 0.1 eV.", "A label such as Al1 counts that element's sites, in the structure's order.", "The formation energy is relative to fcc Ca, ferromagnetic fcc Ni and fcc Al.", "Our list of phases has no other structure of this formula, so none was compared."], "values": {"formation_energy_eV_per_atom": -0.548, "energy_above_hull_meV_per_atom": 28, "cohesive_energy_eV_per_atom": 4.35, "band_gap_eV": 0.0, "states_at_fermi_level_per_eV_per_atom": 0.3, "unenhanced_sommerfeld_coefficient_mJ_per_K2_per_mol_of_atoms": 0.71, "density_g_per_cm3": 4.41, "volume_Å3_per_atom": 14.23, "magnetic_order": "none", "dimensions_of_bonding": 3, "is_polar": false, "nearest_neighbours_Å": {"Ni–Al": 2.49, "Ca–Al": 2.94}, "neighbours": {"Ca": "12 Al (4 at 2.94 and 8 at 3.17 Å) and 8 Ni at 3.28 Å", "Ni": "8 Al (4 at 2.49 and 4 at 2.61 Å), 2 Ni at 2.52 Å and 2 Ca at 3.28 Å [icosahedron]", "Al1": "4 Ni at 2.61 Å, 9 Al (1 at 2.68, 4 at 2.72 and 4 at 3.16 Å) and 1 Ca at 2.94 Å", "Al2": "4 Ni at 2.49 Å, 6 Al (2 at 2.71 and 4 at 2.72 Å) and 2 Ca at 3.17 Å [distorted icosahedron]"}, "lowest_mixture_of_other_formulas": [{"formula": "Ni2Al3", "space_group": "P-3m1", "share_of_atoms": 0.769, "formation_energy_eV_per_atom": -0.64, "structure_is_from": "the Materials Project"}, {"formula": "CaAl2", "space_group": "Fd-3m", "share_of_atoms": 0.231, "formation_energy_eV_per_atom": -0.363, "structure_is_from": "the Materials Project"}], "energy_above_that_mixture_meV_per_atom": 28}, "structure": {"cell": {"a": 8.561, "c": 5.046}, "sites": [["Ca", "2a", 0, 0, 0], ["Ni", "8f", 0.25, 0.25, 0.25], ["Al", "8i", 0.3435, 0, 0], ["Al", "8j", 0.2764, 0.5, 0]], "relaxed_in": "r²SCAN", "before_relaxation": {"source": "a calculated one from the Alexandria database", "space_group": "I4/mmm", "cell": {"a": 8.612, "c": 5.113}, "sites": [["Ca", "2a", 0, 0, 0], ["Ni", "8f", 0.25, 0.25, 0.25], ["Al", "8i", 0.3435, 0, 0], ["Al", "8j", 0.2763, 0.5, 0]]}}, "notes_on_the_results": {"notes": ["The relaxed crystal is itself among the listed phases, one built by analogy with a form of CaFe₄Al₈.", "No lower state came from starting with parallel spins."]}, "run_times": {"relaxation_and_ground_state": ["The learned potential PET-OMat, first guess at the structure, which DFT may not use (13 atoms): 7 s on 4 vCPUs (Intel Xeon).", "r²SCAN single point, 5 runs (13 atoms): from 8 s (160 k-points, light settings) to 15 s (500 k-points) on 4 vCPUs (AMD EPYC), summing to 54 s.", "r²SCAN relaxation, 2 runs (13 atoms): 8 s (180 k-points, 5 steps) and 10 s (500 k-points, 4 steps) on 16 vCPUs (AMD EPYC).", "r²SCAN single point with band energies (13 atoms, 256 k-points, bands at 140 k-points): 9 s on 16 vCPUs (AMD EPYC).", "Together these used 11 vCPU-minutes."]}}